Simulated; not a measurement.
{"step": "CHCHC* → CHC* + CH*", "covered_by": "Si*, 14 in the cell, or 14.4 a nm²", "face": "CsCl-type RuSi(110)", "about": "Part of a network of reactions for the thermal atomic layer deposition of RuSi on itself. The slab was cut from the crystal at rev-vdW-DF2's lattice (a = 2.931 Å), and is 6.3 Å thick, with its lowest 50% of atoms held and Ru and Si outermost. In rev-vdW-DF2 it had the lowest surface energy of 8 endings of 5 low-index faces that aren't polar, each in its smallest cell, at chemical potentials midway between those of the film's equilibria with its two neighbouring solids. In rev-vdW-DF2's tests of this slab with Cl, CO and an adatom, a finer k-mesh than the energies' moved an energy of adsorption by up to 0.03 eV (1.5%), a wider cell (where the site was the same) by 0.02 eV (1.1%), and more held layers by 0.04 eV (2.2%), where the percentages are of those energies' mean size. The film is taken to be this form of the crystal, though it may grow in another, or be amorphous.", "method": "Plane-wave PAW DFT in our DFT code. rev-vdW-DF2 made the structures and vibrations, from starts that learned potentials proposed, and r²SCAN+rVV10, optB88-vdW and RPBE are single points on those structures. optB88-vdW is close kin to rev-vdW-DF2, so their agreement shows little. RPBE has no dispersion, so it binds large fragments too weakly, to the slab and to each other. A star marks what is adsorbed. Energies are electronic, with no zero-point energy unless they say so. PET-MAD ran with D3 dispersion. The slab is Ru32Si32, with its lowest 32 atoms held, in a cell of 0.97 nm² by 25 Å, with a dipole correction. Its k-mesh is 2×2 shifted for structures and 3×3 for energies, which are extrapolated from a Gaussian smearing of 0.2 eV. Each energy had a search for lower electronic states. rev-vdW-DF2's also tested for a magnet, and the other methods have spin only where it found one. In a bond or a structure the slab's atoms are marked (s) and the layer's (l), and z is from the slab's highest atom under the layer alone. Atoms count as bonded within 1.22 times the sum of their covalent radii plus 0.1 Å, and hollows of different stacking aren't told apart. Wavenumbers are with the slab held still, so by the reduced mass the stretch of a bond to one of its atoms is too low, by up to about half where that atom is much the lighter. The layer is held still too, so the stretch of a heavy atom's bond to one of its light atoms can be several times too low. The layer serves as the surface. Its atoms stay near their places in the lowest arrangement found in which all touch the slab, and none of the slab's moves by over about 1.8 Å. Each energy is taken against that layer alone. Whatever the equation names is added to the whole layer. Whether such a layer would form, or last at a process's temperature, isn't tested here. Each reactant and product is at its lowest found, in a cell of its own with the whole layer.", "the_layer_alone_in_rev-vdW-DF2": {"copies_by_their_bonds": {"Si to 1 Ru and 1 Si": 10, "Si to 2 Ru and 1 Si": 4}, "contacts_of_bonding_length_between_copies": {"Si–Si": 22}}, "search": "The learned potential PET-MAD began 18 scans and 40 guesses with the bonds half made, and refined the lowest. Another search began from a low pose of CHCHC* that DFT had relaxed, and DFT also tried pulling that apart. DFT tried only the lowest few paths, and a lower one may exist. Moves between sites are taken to be faster than the step.", "known_errors": ["Against 15 barriers of small molecules on Ru, Rh, Ir and NiAl, derived from measurements (three are those of functionals that match molecular beams, one of them RPBE), the mean absolute error was 0.41 eV (46% of the mean size) in rev-vdW-DF2, 0.50 (55%) in r²SCAN+rVV10, 0.35 (39%) in optB88-vdW and 0.16 (18%) in RPBE. On average rev-vdW-DF2 put the 7 from the gas 0.56 eV (77%) too low, the 5 splittings on the surface 0.29 eV (31%) too low and the 3 recombinations 0.28 eV (22%) too high. In rev-vdW-DF2, 29 differences between them of over 0.2 eV (0.87 on average) were 58% off, and 86% had the right sign. So rev-vdW-DF2 missed our pass mark (0.2 eV and 25%, with differences under 50% off and 85% right in sign). RPBE met it. Trends between faces are barely tested. No measured case had a halogen, a precursor or a large ligand, or was on Mo or a silicide.", "That check is of clean faces. Among spectators only two values were checked, water's binding among O on Ru and CO's barrier to burning among O on Rh (with 0.44 of a layer, against the measured 0.5), and the mean absolute error was 0.18 eV (20% of the mean size) in rev-vdW-DF2, 0.33 (37%) in r²SCAN+rVV10, 0.18 (21%) in optB88-vdW and 0.27 (30%) in RPBE. These are too few for a pass.", "A lower arrangement may exist. A fragment that is no step's reactant has seldom had such a start.", "Of 161 random states and tops on covered faces, a search twice as long from another seed found one lower by over 0.1 eV for 29 (18%), by 1.12 eV at most, and only a higher one for 25. It found one for 1 of the 2 that had none.", "In 14 random cases with no spin in the narrower cells, VASP's r²SCAN+rVV10 gave the saddles' heights over their two ends within 0.008 eV of this program's on average (1.0% of their mean size), and 0.04 eV at worst."], "outcome": "The top is a saddle that was converged on DFT's forces, with a negative curvature along its mode. DFT relaxations from its two sides gave the structures before and after it. Those could stop at 0.05 eV/Å, so either may be a shelf and no true minimum.", "top_above_the_reactants_eV": {"covered": {"rev-vdW-DF2": 2.0, "r²SCAN+rVV10": 2.2, "optB88-vdW": 2.03, "RPBE": 2.1, "range": "0.20 eV, 10% of their mean size (0.20 eV without RPBE)"}, "clean": {"rev-vdW-DF2": 1.49, "r²SCAN+rVV10": 1.5, "optB88-vdW": 1.61, "RPBE": 1.64}}, "top_above_the_products_eV": {"covered": {"rev-vdW-DF2": 2.0, "r²SCAN+rVV10": 2.08, "optB88-vdW": 2.14, "RPBE": 1.93, "range": "0.21 eV, 10% of their mean size (0.14 eV without RPBE)"}, "clean": {"rev-vdW-DF2": 0.54, "r²SCAN+rVV10": 0.56, "optB88-vdW": 0.54, "RPBE": 0.56}}, "reaction_energy_eV": {"covered": {"rev-vdW-DF2": 0.0, "r²SCAN+rVV10": 0.12, "optB88-vdW": -0.11, "RPBE": 0.17, "range": "0.28 eV, of values near zero (0.23 eV without RPBE)", "signs": "differ"}, "clean": {"rev-vdW-DF2": 0.96, "r²SCAN+rVV10": 0.94, "optB88-vdW": 1.07, "RPBE": 1.08}}, "rise_of_the_top_from_the_clean_face_eV": {"rev-vdW-DF2": 0.26, "r²SCAN+rVV10": 0.33, "optB88-vdW": 0.06, "RPBE": 0.14, "range": "0.27 eV, 137% of their mean size (0.27 eV without RPBE)", "signs": "agree"}, "rates": {"about": "By transition-state theory, at kT/h over the highest in free energy of the top and the two sides, with no tunnelling, diffusion or count of equivalent paths. Where two fragments meet, a constant is per site, and is to be multiplied by both coverages. The adsorbate's atoms vibrate harmonically on a rigid slab, with imaginary modes and those under 50 cm⁻¹ raised to that, which understates the entropy of what is loosely bound. They leave out the layer's own vibrations and the entropy of its arrangements.", "°C": [200, 300, 400], "forward": {"rev-vdW-DF2_zero_point_change_to_the_top_eV": -0.09, "rev-vdW-DF2_prefactor_over_the_top_at_300_°C_per_s": "8.9e+12", "log10_rate_constant_per_s": {"rev-vdW-DF2": [-7.4, -3.8, -1.3], "r²SCAN+rVV10": [-9.5, -5.6, -2.8], "optB88-vdW": [-7.7, -4.1, -1.5], "RPBE": [-8.5, -4.7, -2.0], "range": [2.1, 1.8, 1.5], "range_without_RPBE": [2.1, 1.8, 1.5]}}, "backward": {"rev-vdW-DF2_zero_point_change_to_the_top_eV": -0.05, "rev-vdW-DF2_prefactor_over_the_top_at_300_°C_per_s": "1.3e+13", "log10_rate_constant_per_s": {"rev-vdW-DF2": [-7.7, -4.0, -1.4], "r²SCAN+rVV10": [-8.6, -4.7, -2.0], "optB88-vdW": [-9.2, -5.3, -2.5], "RPBE": [-7.0, -3.4, -0.9], "range": [2.2, 1.9, 1.6], "range_without_RPBE": [1.5, 1.3, 1.1]}}}, "in_rev-vdW-DF2": {"apart": {"CHCHC*": "C to 2 Si (×2)", "CH*": "C to 3 Si", "CHC*": "C to 3 Si; C to 2 Si"}, "along_the_path": {"before": {"eV_against_the_top_on_the_structures_mesh": -1.26, "parting_C2–C4_Å": 1.55, "bonded": "C to 3 Si; C to 1 Si; C to 2 Si"}, "top": {"eV_against_the_top_on_the_structures_mesh": 0.0, "parting_C2–C4_Å": 2.23, "bonded": "C to 3 Si; C to 1 Si; C to 2 Si"}, "after": {"eV_against_the_top_on_the_structures_mesh": -2.7, "parting_C2–C4_Å": 3.58, "bonded": "C to 3 Si (×2); C to 2 Si"}}, "at_the_top": {"bonds_to_the_slab_Å": {"C1–Si(l)": [1.84, 1.85], "C1–Si(s)": [2.0], "C2–Si(l)": [1.92], "C4–Si(l)": [1.85, 1.87]}, "own_bonds_Å": {"C1–C2": 1.48, "C2–H3": 1.1, "C4–H5": 1.1}, "bader_charge_e": -3.94, "bader_charges_e": {"C1": -1.91, "C2": -0.69, "H3": 0.05, "C4": -1.46, "H5": 0.07}, "work_function_eV": {"the_layer_alone": 4.31, "with_it": 4.11}, "wavenumbers_cm-1": "539i 267 391 476 525 595 688 699 742 778 914 1066 1073 3017 3033", "structure_Å": "C1 0.00 0.00 2.45; C2 1.24 -0.26 3.20; H3 1.22 -0.58 4.25; C4 1.64 1.94 3.18; H5 1.83 2.25 4.22; Si(s) 0.19 0.27 0.48; Si(l) -1.62 -0.86 2.17; Si(l) -0.08 1.84 2.46; Si(l) 2.59 -0.85 1.97; Si(l) 3.06 1.90 1.99"}}, "doubts": ["Some of these results are doubtful; see the notes after them."], "notes_on_the_results": {"doubts": ["CH* moves distant atoms of the slab or the layer by up to 0.86 Å, so its energy may include a change of the face itself.", "In rev-vdW-DF2 1 of 5 starts of CH* didn't stay as they were. The lowest of those moved an atom of the surface by 1.6 Å, 0.12 eV above the given state.", "In rev-vdW-DF2 1 of 6 starts of CHC* didn't stay as they were. The lowest of those moved an atom of the surface by 1.7 Å, 0.00 eV below the given state.", "The top moves an atom of the slab or the layer by 1.09 Å, so it doesn't simply lie on the face as that was cut."]}, "run_times": ["a search for a fragment's layers with the learned potential PET-MAD (84 atoms): 1,604 s on 16 vCPUs (AMD EPYC).", "anneals by molecular dynamics, and relaxations with a learned potential, and not DFT (78 atoms): 102 s on one shared H100.", "relaxations with a learned potential, and not DFT (78 atoms): 2 s on one shared H100.", "rev-vdW-DF2 relaxation of a slab in our DFT code, 5 runs (78 atoms): 53 to 91 s each on 16 vCPUs (AMD EPYC).", "rev-vdW-DF2 single point on a slab in our DFT code, with a search for lower electronic states, 4 runs (78 to 83 atoms): 32 to 235 s each on 16 vCPUs (AMD EPYC, Intel Xeon).", "a search for a fragment's poses with the learned potential PET-MAD (83 atoms): 1,300 s on 16 vCPUs (Intel Xeon).", "a search for a step's saddles with the learned potential PET-MAD, 2 runs (83 atoms): 848 to 1,391 s each on 16 vCPUs (AMD EPYC).", "rev-vdW-DF2 search for a saddle and its ends in our DFT code, with the learned potential PET-MAD choosing the steps, 3 runs (83 atoms): 272 to 666 s each on 16 vCPUs (AMD EPYC, Intel Xeon).", "r²SCAN+rVV10 single point on a slab in our DFT code, with a search for lower electronic states, 2 runs (78 to 83 atoms): 98 to 114 s each on 16 vCPUs (AMD EPYC).", "optB88-vdW single point on a slab in our DFT code, with a search for lower electronic states, 2 runs (78 to 83 atoms): 37 to 45 s each on 16 vCPUs (AMD EPYC).", "RPBE single point on a slab in our DFT code, with a search for lower electronic states, 2 runs (78 to 83 atoms): 26 to 34 s each on 16 vCPUs (AMD EPYC).", "rev-vdW-DF2 force constants of an adsorbate by finite differences in our DFT code (83 atoms): 399 s on 16 vCPUs (AMD EPYC)."]}